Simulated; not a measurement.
{"formula": "Y5Si3H", "space_group": "P6_3/mcm", "property": "orbital make-up of the electronic states", "method": {"name": "r²SCAN, with Löwdin's projections of the states", "program": "our DFT code", "known_error": "In our tests on 61 crystals, our DFT code and VASP agreed within 0.05 eV on a centre and 1 point on a share nine times in ten, but another choice of orbitals often changes a share by 10 to 60% of itself, and typically moves a centre by 0.1 eV, or by 0.3 for an early metal's d and 0.7 for a metal's p."}, "notes": ["Our DFT code projects the states on free atoms' orbitals, made orthogonal by Löwdin's method, and our own script averages over energy, so counts and shares are approximate.", "A shell's centre is the mean energy of the middle 80% of its filled states, over all its element's atoms, and its marks are the means around their 10% and 90% points. Its count includes its share of the bonds, so a formally empty shell has one too.", "Energies are from the Fermi level, and states are counted down to −12 eV, or −17 for Y 4d and Si 3p. A shell may have gaps between its marks, so its centre is a mean and needn't be a level. Weight in a distant band can pull a mark far out, and the centre too.", "Densities of states are of both spins, and are converged to about 5%, except beside narrow peaks and in dips. Those at the Fermi level are averaged over about 0.1 eV, so beside a steep edge they take in its tail.", "The rest of the states lies in shells that aren't named, such as most elements' outer s, or in no orbital, as between the atoms. Most metals' empty p shells aren't projected on, so their neighbours' counts and shares take in part of that weight.", "The d shell of Y is wide enough to take in part of the neighbours' states, so its weight in the filled states and at the Fermi level can be too high."], "values": {"filled_shells": {"Y 4d": {"electrons_per_atom": 2.1, "centre_eV": -2.25, "lower_mark_eV": -6.5, "upper_mark_eV": -0.3}, "Si 3p": {"electrons_per_atom": 3.2, "centre_eV": -2.17, "lower_mark_eV": -3.6, "upper_mark_eV": -1.2}, "H 1s": {"electrons_per_atom": 1.2, "centre_eV": -5.44, "lower_mark_eV": -5.9, "upper_mark_eV": -3.8}}, "states_at_the_fermi_level_per_eV_per_atom": 0.47, "mean_states_per_eV_per_atom_in_ranges_from_the_fermi_level": {"−1.5 to 0 eV": 0.49, "−0.3 to 0 eV": 0.49, "0 to 0.3 eV": 0.55, "0 to 1.5 eV": 0.7}, "shares_at_the_fermi_level_percent": {"Y 4d": 89, "Si 3p": 5, "the rest": 6}, "states_at_the_fermi_level_per_eV_per_atom_of_its_element": {"Y 4d": 0.75, "Si 3p": 0.068, "H 1s": 0.005}}, "structure": {"cell": {"a": 8.472, "c": 6.263}, "sites": [["Y", "4d", "1/3", "2/3", 0], ["Y", "6g", 0.2509, 0, 0.25], ["Si", "6g", 0.6128, 0, 0.25], ["H", "2b", 0, 0, 0]], "relaxed_in": "r²SCAN", "starting_structure": "a calculated one from the Materials Project"}, "ground_state": {"method": "r²SCAN", "program": "our DFT code", "energy_above_hull_meV_per_atom": 6, "magnetic_order": "none"}, "notes_on_the_results": {"notes": ["Within 1.5 eV of the Fermi level the density of states, per eV and atom and averaged over about 0.1 eV, is highest (1.26) at −1.30 eV. It stays above half of that from −2.33 to −1.12 eV, which reaches beyond those 1.5 eV. Within 1.5 eV of the Fermi level it is lowest (0.045) at −0.70 eV."]}, "run_times": {"this_property": ["Our DFT code, r²SCAN single point with density of states (18 atoms, 150 k-points, 891-point k-mesh for the density of states): 29 s on 16 vCPUs (AMD EPYC)."]}}